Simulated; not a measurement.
{"formula": "YAsTe", "space_group": "P4/nmm", "property": "band gap", "method": {"name": "HSE06, without phonons or spin–orbit coupling, but for the values that name the coupling", "program": "dft", "known_error": "In our tests HSE06 closed several narrow gaps, of up to 0.3 eV, and an optical one of 0.75 eV. A zero can also be false where the real crystal has a lower symmetry."}, "notes": ["The calculation keeps the crystal's symmetry, so it could miss a gap that needs orbitals or charges to order, or atoms to pair."], "caution": "The crystal's structure or ground state is in some doubt; see the notes after the results.", "values": {"band_gap_eV": 0.0, "band_gap_with_spin_orbit_eV": 0.0}, "structure": {"origin_choice": 2, "cell": {"a": 4.054, "c": 9.09}, "sites": [["Y", "2c", 0.25, 0.25, 0.2525], ["As", "2a", 0.75, 0.25, 0], ["Te", "2c", 0.25, 0.25, 0.6272]], "relaxed_in": "r²SCAN+rVV10", "starting_structure": "a calculated one from the Alexandria database"}, "ground_state": {"method": "r²SCAN+rVV10", "program": "dft", "energy_above_hull_meV_per_atom": 47, "band_gap_eV": 0.0, "band_gap_with_spin_orbit_eV": 0.0, "magnetic_order": "none"}, "notes_on_the_results": {"notes": ["When HSE06 is made self-consistent with spin–orbit coupling, there is still no gap.", "The remaining notes are on the crystal's structure and ground state.", "The crystal lies 47 meV per atom above another structure of this formula, one built by analogy with a form of DyAsTe, in space group Pnma."]}, "run_times": {"this_property": ["HSE06 single point with band energies (6 atoms, 147 k-points, bands at 10 k-points): 24 s on 16 vCPUs (Intel Xeon).", "r²SCAN+SOC single point with band energies (6 atoms, 192 k-points, with a search for the band edges over many further k-points): 16 s on 16 vCPUs (Intel Xeon).", "HSE06+SOC single point with band energies (6 atoms, 147 k-points, bands at 5 k-points): 78 s on 16 vCPUs (AMD EPYC).", "r²SCAN single point, 2 runs (6 atoms): 7 s (64 k-points) and 16 s (576 k-points) on 4 vCPUs (Intel Xeon).", "r²SCAN single point with band energies (6 atoms, 294 k-points, bands at 148 k-points): 19 s on 4 vCPUs (Intel Xeon).", "Together these used 34 vCPU-minutes."]}}